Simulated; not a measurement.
{"formula": "Ag2SnGeS4", "space_group": "Pmn2_1", "property": "point defect", "of": {"defect": "F on S's site", "site": ["S", "4b", 0.2037, 0.1863, 0.5945]}, "method": {"name": "HSE06 supercell at one k-point, with the atoms held where r²SCAN left them after a search in PBEsol, and corrected for its size", "program": "VASP 6.6.1, with our DFT code for the band gap and the permittivities, and pydefect 0.10.1 for the correction"}, "notes": ["Only the nearest neighbours are listed, so longer bonds may be left out.", "The remaining notes are on the crystal's structure and ground state.", "r²SCAN puts Cu's and Ag's filled d levels too high, so such a compound's gap is typically 0.6 to 1.1 eV too narrow, and can close."], "caution": "Some of these results are doubtful; see the notes after them.", "values": {"host_band_gap_eV": 2.19}, "structure": {"cell": {"a": 9.177, "b": 6.549, "c": 6.229}, "sites": [["Ag", "4b", 0.2464, 0.2007, 0], ["Sn", "2a", 0, 0.7357, 0.0324], ["Ge", "2a", 0, 0.3385, 0.4964], ["S", "2a", 0, 0.347, 0.1324], ["S", "2a", 0, 0.663, 0.6123], ["S", "4b", 0.2037, 0.1863, 0.5945]], "relaxed_in": "r²SCAN", "starting_structure": "a calculated one from the Alexandria database"}, "ground_state": {"method": "r²SCAN", "program": "our DFT code", "energy_above_hull_meV_per_atom": 11, "magnetic_order": "none"}, "notes_on_the_results": {"notes": ["Charges from +1 to −1 were calculated, in a supercell of 64 atoms whose images lie 12.5 Å apart. There, at one mean-value k-point, away from Γ, VASP relaxed 15 defect structures with PBEsol, and then, with r²SCAN, the best at each charge that the defect held. A relaxation stops, often at its first step in the second functional, once it is predicted to gain under 4 meV more in the first or 8 meV in the second, and that gain is counted. One that runs out of steps may have up to 50 meV left. The size correction (after Kumagai and Oba) uses a static permittivity of 10 to 25 by axis. Of three sites it is on the one that is lowest at a charge of +1, by 0.34 and 0.36 eV in PBEsol. Its other charges were started only there, and on another site its levels may differ.", "VASP then ran HSE06 on two of the defect's structures and on the perfect cell, with the atoms held. Those are the states that were stable in r²SCAN or might become so, and the hybrid hasn't tested any other charge. The valence-band top is the perfect cell's highest level, moved by r²SCAN's step from its k-point to the true top, and the gap of 2.2 eV is HSE06's by our DFT code. These values leave out spin–orbit coupling, which narrows the ground state's gap by 0.02 eV.", "As the Fermi level rises through the gap, the defect's charge seems to go from +1 to −1. (+1/−1) isn't settled: at a charge of 0, the search for a trapped electron found only one that has at most a quarter of its orbital on any one atom, and whose depth this method can't give. Such a carrier can still be a small polaron that one atom shares with its neighbours. By r²SCAN or r²SCAN+rVV10, with the self-interaction taken out, most that we examined had over two thirds of their orbital on seven atoms. Whatever that state's energy, the charges +1 and −1 cross 1.45 eV above the valence-band top and 0.74 eV below the conduction-band bottom, so the donor level is at least that deep. The charge of −1 may not be stable at all, since the state at a charge of 0 may lie lower.", "Counting from the valence-band top, the study from r²SCAN's energies, in the same gap, has (+1/−1) unsettled at 1.27 eV.", "At a charge of +1, it has 1 Ge at 1.79 Å, where S had 1 Ge at 2.21 Å, 2 Ag at 2.56 to 2.64 Å and 1 Sn at 2.79 Å (of which 2 Ag are now 3.31 to 3.51 Å away and 1 Sn is now 3.26 Å away), and lies 0.6 Å off the site. At a charge of −1, it has 1 Sn at 2.12 Å, 1 Ag at 2.48 Å and 1 Ge at 2.56 Å, where S had 1 Ge at 2.21 Å, 2 Ag at 2.56 to 2.64 Å and 1 Sn at 2.79 Å (of which 1 Ag is now 4.07 Å away), and lies 1.2 Å off the site."], "on_the_method": {"known_error": "Twenty donors' levels were 0.13 eV from measured ones on average, but the eight deeper than 0.1 eV were 0.3 off and the worst 1.2."}}, "run_times": {"this_property": ["Our DFT code, r²SCAN single point (16 atoms, 24 k-points): 12 s on 4 vCPUs (AMD EPYC).", "Our DFT code, HSE06 single point with band energies (16 atoms, 24 k-points, bands at 9 k-points): 3.4 min on 16 vCPUs (AMD EPYC).", "Our DFT code, r²SCAN single point with band energies (16 atoms, 64 k-points, bands at 4 k-points): 21 s on 4 vCPUs (Intel Xeon).", "Our DFT code, r²SCAN DFPT Γ-point phonons, permittivity and Born charges with their ground state (16 atoms, 36 k-points, 567-point k-mesh for the density and further k-points of its own for the field's response): 5.6 min on 16 vCPUs (AMD EPYC).", "pydefect, finite-size charge corrections, 22 runs: 2 to 4 s each on 4 vCPUs (AMD EPYC), summing to 49 s.", "Its runs, timed or not, include those on the perfect crystal, and the semilocal search for the defect's structures."]}}